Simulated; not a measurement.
{"formula": "K3Li2Ba3Al4O2(BO3)6F", "space_group": "P-62c", "property": "spin–orbit splittings at the band edges", "method": {"name": "r²SCAN with spin–orbit coupling", "program": "dft", "known_error": "In our tests on 11 semiconductors with no atom heavier than tellurium, r²SCAN's split-off energies were typically 5% under the measured ones (in Carrier and Wei, arXiv:cond-mat/0403409), while its gaps are usually too narrow, and its spin splittings have had only one test against measurement (Sakano et al., arXiv:1205.3005)."}, "notes": ["The bands, and so the gap, were made self-consistent with spin–orbit coupling, with no atom moved.", "But for a few atoms, the crystal's cell is nearly 3 copies of a smaller one. The smaller cell's bands and phonon branches are folded into this one's zone, so a gap may be direct, or a state or mode lie at Γ, only by that folding.", "The remaining notes are on the crystal's structure and ground state.", "The gap in r²SCAN is typically 20 to 30% too narrow, by our tests."], "structure": {"cell": {"a": 8.756, "c": 16.467}, "sites": [["K", "6g", 0.2943, 0, 0], ["Li", "4e", 0, 0, 0.1109], ["Ba", "6h", 0.0115, 0.3155, 0.25], ["Al", "4f", "1/3", "2/3", 0.1036], ["Al", "4f", "1/3", "2/3", 0.6044], ["B", "12i", 0.0058, 0.6566, 0.641], ["O", "4f", "1/3", "2/3", 0.5002], ["O", "12i", 0.0646, 0.8302, 0.6441], ["O", "12i", 0.1169, 0.585, 0.6409], ["O", "12i", 0.1746, 0.7114, 0.1432], ["F", "2a", 0, 0, 0]], "relaxed_in": "r²SCAN", "starting_structure": "a calculated one from the Materials Project"}, "values": {"r²SCAN_gap_without_the_coupling_eV": 4.74, "r²SCAN_gap_with_the_coupling_eV": 4.74, "valence_top_at": "K", "conduction_bottom_at": "Γ", "valence_spin_splitting_meV": 0, "conduction_spin_splitting_meV": 0, "conduction_spin_splitting_coefficient_α_eV_Å": "under 0.05"}, "ground_state": {"method": "r²SCAN", "program": "dft", "energy_above_hull_meV_per_atom": 4, "magnetic_order": "none"}, "notes_on_the_results": {"notes": ["Without the coupling, neither edge is a threefold level that lies clear of the other bands, so no split-off energy is given.", "Spins at the valence edge: the band's two branches lie within 1 meV of each other. The edge is a valley away from the k-points at which time reversal makes them meet, so it has no linear coefficient.", "Spins at the conduction edge: the band's two branches lie within 1 meV of each other. Near Γ they have no splitting that is linear in k, or one with a coefficient under 0.05 eV Å."]}, "run_times": {"this_property": ["r²SCAN+SOC single point with band energies (78 atoms, 18 k-points, with a search for the band edges over many further k-points): 10 min on 16 vCPUs (Intel Xeon)."]}}